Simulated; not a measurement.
{"formula": "K3TlAc2O6", "space_group": "C2/m", "property": "spin–orbit splittings at the band edges", "method": {"name": "r²SCAN with spin–orbit coupling", "program": "dft", "known_error": "In our tests on 11 semiconductors with no atom heavier than tellurium, r²SCAN's split-off energies were typically 5% under the measured ones (in Carrier and Wei, arXiv:cond-mat/0403409), while its gaps are usually too narrow, and its spin splittings have had only one test against measurement (Sakano et al., arXiv:1205.3005)."}, "notes": ["The bands, and so the gap, were made self-consistent with spin–orbit coupling, with no atom moved.", "The crystal has an inversion, which with time reversal keeps every level twofold, so no band's spins are split.", "The remaining notes are on the crystal's structure and ground state.", "The gap in r²SCAN is typically 20 to 30% too narrow, by our tests.", "With spin–orbit coupling a gap in r²SCAN is usually too narrow, so it needn't be nearer the real one than the gap without."], "structure": {"cell": {"a": 6.41, "b": 11.115, "c": 6.627, "beta": 108.45}, "sites": [["K", "2a", 0, 0, 0], ["K", "4g", 0, 0.344, 0], ["Tl", "2d", 0, 0.5, 0.5], ["Ac", "4h", 0, 0.1673, 0.5], ["O", "4i", 0.2473, 0, 0.6995], ["O", "8j", 0.225, 0.3416, 0.702]], "relaxed_in": "r²SCAN", "starting_structure": "a calculated one from the Alexandria database"}, "values": {"r²SCAN_gap_without_the_coupling_eV": 1.92, "r²SCAN_gap_with_the_coupling_eV": 1.78, "valence_top_at": "Γ", "conduction_bottom_at": "Γ", "valence_spin_splitting_meV": 0, "valence_spin_splitting_coefficient_α_eV_Å": 0, "conduction_spin_splitting_meV": 0, "conduction_spin_splitting_coefficient_α_eV_Å": 0}, "ground_state": {"method": "r²SCAN", "program": "dft", "energy_above_hull_meV_per_atom": 48, "magnetic_order": "none"}, "notes_on_the_results": {"notes": ["Without the coupling, neither edge is a threefold level that lies clear of the other bands, so no split-off energy is given."]}, "run_times": {"this_property": ["r²SCAN+SOC single point with band energies (12 atoms, 36 k-points, with a search for the band edges over many further k-points): 5.7 min on 16 vCPUs (Intel Xeon)."]}}